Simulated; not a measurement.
{"formula": "Na4Ce2Cl9", "space_group": "P-3c1", "property": "magnetic ground state among collinear orders", "method": {"name": "r²SCAN+U (U = 1 eV on Ce)", "program": "dft", "known_error": "On oxides and halides of Ce and uranium we have tested it on only two measured magnets, which are too few to give its error."}, "notes": ["The moments are spins alone, and a site's is that within a sphere whose radius is about 0.4 of its atom's shortest bond.", "The electrons with a U may settle in several states, and this is the lowest that a search found in this cell. The moment on Ce is the spin alone, without the orbital moment, which opposes the spin and is usually larger.", "In our tests on UO₂, CeO₂ and CeF₃, the gap in r²SCAN+U was about 1 to 3 eV too narrow (against the measured gaps in Chen and Kaltsoyannis, J. Phys. Chem. C 126, 11426, 2022; Lukens et al., Chemical Science, 2023; and Itoh et al., Journal of Luminescence, 2009)."], "caution": "Some of these results are doubtful; see the notes after them.", "structure": {"cell": {"a": 7.122, "c": 18.902}, "sites": [["Na", "4d", "1/3", "2/3", 0.0145], ["Na", "4d", "1/3", "2/3", 0.3212], ["Ce", "4c", 0, 0, 0.1506], ["Cl", "6f", 0.3104, 0, 0.25], ["Cl", "12g", 0.0256, 0.3626, 0.9163]], "relaxed_in": "r²SCAN+U (U = 1 eV on Ce)", "starting_structure": "a calculated one from the Alexandria database"}, "values": {"magnetic_order": "ferromagnetic", "kind_of_order_is_decided_in_this_method": false, "net_moment_μB_per_formula_unit": 3.0, "magnetisation_T": 0.084, "site_moments_μB": {"Ce": 1.3}, "list_of_orders": [{"order": "parallel spins", "energy_meV_per_magnetic_atom": 0}, {"order": "spins opposed in none of the Ce–Ce pairs at 3.76 Å, none at 5.69 Å and 2/3 at 7.12 Å", "energy_meV_per_magnetic_atom": 0.0}, {"order": "spins opposed in none of the Ce–Ce pairs at 3.76 Å, all at 5.69 Å and none at 7.12 Å", "energy_meV_per_magnetic_atom": 0.1}, {"order": "spins opposed in none of the Ce–Ce pairs at 3.76 Å, all at 5.69 Å and 2/3 at 7.12 Å", "energy_meV_per_magnetic_atom": 0.1}, {"order": "spins opposed in all of the Ce–Ce pairs at 3.76 Å, all at 5.69 Å and none at 7.12 Å (0.7 to 1.3 μB on Ce)", "energy_meV_per_magnetic_atom": 106}]}, "ground_state": {"method": "r²SCAN+U", "program": "dft", "energy_above_hull_meV_per_atom": 51}, "notes_on_the_results": {"notes": ["By their coarse meshes of k-points, the list's energies can be several meV off.", "The magnetic order is undecided, since the lowest states are too close to rank with confidence. One of them has opposed spins and no net moment, and the values are for another.", "This is the lowest state found from 11 collinear starts. The list's distances and energies, per Ce, are from rougher runs with fewer k-points, on the structure relaxed from parallel spins. The list leaves out further states, from +53 up."]}}